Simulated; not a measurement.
{"formula": "Mg2Pd5Si3", "space_group": "Cmc2_1", "property": "electric field gradients and quadrupole couplings", "method": {"name": "r²SCAN", "program": "our DFT code", "known_error": "In our tests on 74 crystals, 83 quadrupole couplings of various elements lay typically 10% from the measured ones, and within 25% four times in five, though small ones can be far off."}, "notes": ["The gradients are for atoms at rest. Vzz is the tensor's principal value of largest size. A coupling is the size of eQVzz/h, for the isotope's tabulated quadrupole moment Q (Stone, IAEA, INDC(NDS)-0833, 2021). A site's number counts its element's sites in the structure's order."], "caution": "Some of these results are doubtful; see the notes after them.", "structure": {"cell": {"a": 4.007, "b": 23.095, "c": 6.557}, "sites": [["Mg", "4a", 0, 0.0207, 0], ["Mg", "4a", 0, 0.3194, 0.1281], ["Pd", "4a", 0, 0.0985, 0.6232], ["Pd", "4a", 0, 0.2044, 0.9257], ["Pd", "4a", 0, 0.2111, 0.3565], ["Pd", "4a", 0, 0.3823, 0.4952], ["Pd", "4a", 0, 0.4472, 0.8487], ["Si", "4a", 0, 0.1135, 0.244], ["Si", "4a", 0, 0.2768, 0.6445], ["Si", "4a", 0, 0.4538, 0.217]], "relaxed_in": "r²SCAN", "starting_structure": "a calculated one from the Alexandria database"}, "values": {"sites": {"Mg1": {"Vzz_1e21_V_per_m2": 0.69, "asymmetry": 0.95, "Vzz_axis": "at 62° to its shortest bond (to Si)", "isotope": "25Mg", "quadrupole_coupling_size_MHz": 3.34, "highest_NQR_line_MHz": 0.891}, "Mg2": {"Vzz_1e21_V_per_m2": 1.14, "asymmetry": 0.55, "Vzz_axis": "towards a neighbouring Pd", "isotope": "25Mg", "quadrupole_coupling_size_MHz": 5.46, "highest_NQR_line_MHz": 1.56}, "Pd1": {"Vzz_1e21_V_per_m2": -0.57, "asymmetry": 0.85, "isotope": "105Pd", "quadrupole_coupling_size_MHz": 9.15, "highest_NQR_line_MHz": 2.48}, "Pd2": {"Vzz_1e21_V_per_m2": -2.34, "asymmetry": 0.97, "isotope": "105Pd", "quadrupole_coupling_size_MHz": 37.3, "highest_NQR_line_MHz": 9.93}, "Pd3": {"Vzz_1e21_V_per_m2": 1.79, "asymmetry": 0.43, "isotope": "105Pd", "quadrupole_coupling_size_MHz": 28.6, "highest_NQR_line_MHz": 8.29}, "Pd4": {"Vzz_1e21_V_per_m2": -6.0, "asymmetry": 0.05, "isotope": "105Pd", "quadrupole_coupling_size_MHz": 95.7, "highest_NQR_line_MHz": 28.7}, "Pd5": {"Vzz_1e21_V_per_m2": -2.52, "asymmetry": 0.88, "isotope": "105Pd", "quadrupole_coupling_size_MHz": 40.2, "highest_NQR_line_MHz": 10.8}, "Si1": {"Vzz_1e21_V_per_m2": -2.05, "asymmetry": 0.84}, "Si2": {"Vzz_1e21_V_per_m2": 2.92, "asymmetry": 0.51}, "Si3": {"Vzz_1e21_V_per_m2": -1.59, "asymmetry": 0.87}}}, "ground_state": {"method": "r²SCAN", "program": "our DFT code", "energy_above_hull_meV_per_atom": 36, "magnetic_order": "none"}, "notes_on_the_results": {"notes": ["The gradient at Pd1, Pd2, Pd3, Pd4 and Pd5 is what is left of large parts that cancel. In our repeats of gradients over 0.3 × 10²¹ V/m² that passed our other checks, our DFT code's and VASP's sizes differed by over a quarter at 3 of 36 sites of Pd and 12 of 55 of Pt.", "At Pd1, Pd2, Pd3, Pd4, Pd5, Si1, Si2 and Si3, a coarser mesh of k-points may change the gradient by up to a quarter, or by 0.04 × 10²¹ V/m² where it is small.", "Where the asymmetry is near 1, Vzz's sign and axis say little."]}, "run_times": {"this_property": ["Our DFT code, r²SCAN single point with electric field gradients, 2 runs (20 atoms): 17 s (336 k-points) and 41 s (864 k-points) on 16 vCPUs (AMD EPYC)."]}}